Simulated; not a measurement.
{"formula": "TaFe2Ni9", "space_group": "P4/mmm", "property": "magnetocrystalline anisotropy and orbital moments", "method": {"name": "r²SCAN with spin–orbit coupling, in the projected form, by second variation, summed by tetrahedra", "program": "dft", "known_error": "On 20 ferromagnetic metals in our tests, given their measured structures and orders, it had the measured easy direction for 16 and the anisotropy constant within a factor of two for 10, but another order can reverse its sign. r²SCAN has no unique form for spins that can tilt. On 60 random magnets with small cells, in the DFT code but with smearing, older PAW data and coarser k-meshes, the spin–orbit part in its multicollinear form, which we trust less, differed from the projected form's by a median of 21%, and had the other sign for 6. In the projected form, second variation came within 10% of self-consistent runs for 56 of the 58 of those that had both."}, "notes": ["These values belong to the calculated collinear order, which may well not be the real one, and another order would have others.", "The anisotropy is for 0 K, and includes the dipolar energy. We haven't tested the orbital moments against measurements.", "The remaining notes are on the crystal's structure and ground state.", "r²SCAN puts the magnetic metals Cr, Fe and Co too low in energy beside many of their compounds, so one that has been made can seem unstable, most of all where that element is among its competing phases.", "r²SCAN can give a metal moments that are too large, or that the real one lacks, and can choose the wrong order."], "caution": "The crystal's structure or ground state is in some doubt; see the notes after the results.", "values": {"anisotropy_constant_MJ_per_m3": -0.8, "anisotropy_energy_meV_per_magnetic_atom": -0.11, "easy_plane_at_right_angles_to": "c", "direction_is_clear_of_the_k_point_error": true, "orbital_moments_μB": {"spins along c": {"Fe": 0.056, "Ni2": 0.044, "Ni3": 0.042, "Ni4": 0.023}, "spins along a": {"Fe": 0.056, "Ni2": 0.044, "Ni3": 0.042, "Ni4": 0.026}}}, "structure": {"cell": {"a": 3.564, "c": 10.631}, "sites": [["Ta", "1a", 0, 0, 0], ["Fe", "2g", 0, 0, 0.3398], ["Ni", "1c", 0.5, 0.5, 0], ["Ni", "2e", 0, 0.5, 0.5], ["Ni", "2h", 0.5, 0.5, 0.3362], ["Ni", "4i", 0, 0.5, 0.1728]], "relaxed_in": "r²SCAN", "starting_structure": "a calculated one from the Alexandria database"}, "ground_state": {"method": "r²SCAN", "program": "dft", "energy_above_hull_meV_per_atom": 25, "magnetic_order": "antiferromagnetic", "kind_of_order_is_decided_in_this_method": false}, "notes_on_the_results": {"notes": ["In the calculated order, spins are parallel out to 7.13 Å, and opposed in all of the Ni3–Ni3 pairs at 7.15 Å and in all of the Fe–Fe pairs at 7.23 Å. That leaves out the Ni atoms with smaller moments. An element's sites are numbered as they come in the structure. The real crystal's pattern can be another.", "Spin–orbit coupling is added to the collinear state by second variation. In r²SCAN the spin moments within atomic spheres are Fe ±3.28, Ni2 ±0.79, Ni3 ±0.69, Ni4 ±0.41 μB. The magnetic atoms are taken to be those of Fe, Ni2 and Ni3.", "The spins lie in the plane at right angles to c. Along c they cost 0.113 meV per magnetic atom more, so K = −0.80 MJ/m³, to within about 0.02 from the k-points and how they are summed.", "In meV per magnetic atom, the energy along a less that along c is made of −0.047 from spin–orbit coupling in second variation with smearing, −0.002 from removing the smearing and −0.064 from the dipolar fields between the atoms (without a sample's shape). Half the change in each element's spin–orbit energy is Ta −0.036, Fe +0.000, Ni −0.013. That splits what two elements cause together equally between them, and would add up to the first part if second order were exact.", "Orbital moments are means over a site's atoms, projected on orthogonalised (Löwdin) atomic orbitals, in second variation, and positive where parallel to the atom's spin.", "The dipolar part is summed over the spin density of the run without spin–orbit coupling. It leaves out each atom's field on itself, taking an atom to be all the points that lie nearest to it.", "In its projected form, r²SCAN sees the spin density only along the direction that is being tested, so a tilt of the spins away from that direction has no exchange field.", "The finest k-mesh has 1,296 points. The directions' energies are summed on it by tetrahedra, which have no smearing but converge more slowly with the k-mesh. The density, the spin and orbital moments and the elements' shares have a Gaussian smearing of 0.1 eV. The PAW data and the cutoff, of 561 eV, are the defaults of the DFT code.", "The remaining notes are on the crystal's structure and ground state.", "The magnetic order is undecided, since the lowest states are too close to rank with confidence."]}, "run_times": {"this_property": ["r²SCAN single point (24 atoms, 162 k-points, spin-polarised): 57 s on 8 vCPUs (Intel Xeon).", "NumPy and SciPy, dipolar sum over the spin density: 12 s on 8 vCPUs (Intel Xeon).", "r²SCAN single point with force-theorem magnetic anisotropy, continued from the converged state, 2 runs (24 atoms, 162 k-points, spin-polarised): 2.9 min and 7.4 min (1,296-point k-mesh for the non-self-consistent bands) on 8 vCPUs (Intel Xeon).", "Together these used 92 vCPU-minutes."]}}